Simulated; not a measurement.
{"formula": "CaAg3F6", "space_group": "Cmmm", "property": "effective masses", "method": {"name": "r²SCAN without spin–orbit coupling or phonons, as the bare bands' conductivity masses, averaged over each edge's carriers at 300 K", "program": "The DFT code and BoltzTraP2 26.3.1"}, "notes": ["A carrier's mass is the harmonic mean over directions.", "The distance to the next band is the least at one k-point, among the states within 0.1 eV of the edge.", "The moments are held in their order, which a real crystal may have lost at 300 K. Another order, even of nearly the same energy, can halve or double a heavy mass.", "Values are capped at 50 mₑ. A heavier mass is only rough, and the interpolation's noise can make it far too light.", "The remaining notes are on the crystal's structure and ground state.", "r²SCAN can choose the wrong magnetic order, or give one to a crystal that really has none."], "caution": "Some of these results are doubtful; see the notes after them.", "values": {"electron_mass_mₑ": 16, "electron_masses_by_direction_mₑ": {"along b": 10, "along a": 11, "along c": "over 50"}, "electron_density_of_states_mass_mₑ": 19, "effective_density_of_conduction_states_at_300_K_per_cm3": 2e+21, "distance_to_the_next_conduction_band_of_its_spin_eV": 1.56, "hole_mass_mₑ": 14, "hole_masses_by_direction_mₑ": {"along b": 12, "along a": 13, "along c": 16}, "hole_density_of_states_mass_mₑ": 12, "effective_density_of_valence_states_at_300_K_per_cm3": 1e+21, "distance_to_the_next_valence_band_of_its_spin_eV": 0.0}, "structure": {"cell": {"a": 7.28, "b": 11.587, "c": 3.736}, "sites": [["Ag", "2a", 0, 0, 0], ["Ag", "4f", 0.25, 0.25, 0.5], ["Ca", "2b", 0.5, 0, 0], ["F", "4j", 0, 0.3825, 0.5], ["F", "8p", 0.2173, 0.1177, 0]], "relaxed_in": "r²SCAN", "starting_structure": "a calculated one from the Alexandria database"}, "ground_state": {"method": "r²SCAN", "program": "dft", "energy_above_hull_meV_per_atom": 62, "magnetic_order": "antiferromagnetic", "kind_of_order_is_decided_in_this_method": false}, "notes_on_the_results": {"notes": ["Electrons: 10.5 mₑ along b, 11.0 along a and 280 along c, with a harmonic mean of 15.8. Their density-of-states mass, with all bands and valleys, is 18.6 mₑ. At the edge's own wavevector, the next band of its spin lies 2.08 eV higher. Among the states within 0.1 eV of the edge, that vertical distance falls to about 1.56 eV.", "The gap of these bands, 0.46 eV, is well under HSE06's, 1.53, so their edges may be other states than the real ones, or have other shapes.", "The magnetic cell is twice as large as the crystal's primitive cell. That folds the bands, so the next band can be the same one, brought from another wavevector.", "The remaining notes are on the crystal's structure and ground state.", "The magnetic order is undecided, since the lowest states are too close to rank with confidence.", "The gap depends on the order: in r²SCAN and on the same k-points, another state, with a net moment of 1.0 μB per formula unit, has a gap that is 0.25 eV narrower.", "Without a U, the gap in r²SCAN of a compound with moments on an open d shell can be several times too narrow."], "on_the_method": {"known_error": "We have no test on magnets or on bands as narrow as its electrons' and holes', whose masses depend strongly on the functional, and whose real carriers often hop as small polarons."}}, "run_times": {"this_property": ["r²SCAN single point with band energies, 6 runs (20 atoms, 128 k-points, spin-polarised): from 16 s (bands at 1 k-point) to 56 s (bands at 320 k-points) on 16 vCPUs (AMD EPYC), summing to 3.5 min.", "BoltzTraP2, band interpolation and Boltzmann transport (20 atoms, 18 bands, 266 irreducible k-points): 10 s on 4 vCPUs (AMD EPYC).", "Together these used 57 vCPU-minutes."]}}